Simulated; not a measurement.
{"formula": "SrNiIrSi2", "space_group": "I-4m2", "property": "magnetic moments under pressure", "method": {"name": "r²SCAN, from cells of slightly less and more volume with the shape and atoms relaxed, at 0 K", "program": "dft", "known_error": "In our tests of r²SCAN on three strongly magnetic metals, the net moment's fall with pressure was within 12% of the measured one in two of them, but three times too small in YFe₂, and in 29 crystals whose d ln m/d ln V was 1 or more, another meta-GGA found no magnetic order in half, and typically differed by a factor of two in the rest."}, "notes": ["The values leave out spin–orbit coupling."], "caution": "Some of these results are doubtful; see the notes after them.", "values": {"log_moment_slope_with_log_volume": null, "hydrostatic_bulk_modulus_GPa": 79.8}, "structure": {"cell": {"a": 4.053, "c": 10.56}, "sites": [["Sr", "2a", 0, 0, 0], ["Ni", "2c", 0, 0.5, 0.25], ["Ir", "2d", 0, 0.5, 0.75], ["Si", "4e", 0, 0, 0.3646]], "relaxed_in": "r²SCAN", "starting_structure": "a calculated one from the Alexandria database"}, "ground_state": {"method": "r²SCAN", "program": "dft", "energy_above_hull_meV_per_atom": 42, "magnetic_order": "antiferromagnetic", "kind_of_order_is_decided_in_this_method": false}, "notes_on_the_results": {"notes": ["With 2% less and more volume (steps of 0.02 in ln V), and the shape and atoms relaxed, in the same magnetic order, the pressure changes by +1.75 and −1.44 GPa, which is a bulk modulus of 79.8 GPa. Each 1% of volume changes a by 0.15% and c by 0.69%.", "The integral of the spin density's size, which is 0.11 μB per atom, changes by −1.51% when squeezed and by +0.01% when stretched. Those make no single slope, as where the spin state changes. The squeezed side alone gives a d ln m/d ln V of 0.76 and the stretched side 0.01, and neither counts as a result.", "Its elastic constants didn't settle whether the structure is mechanically stable, and these results are for it with its symmetry kept.", "The remaining notes are on the crystal's structure and ground state.", "The magnetic order is undecided, since the lowest states are too close to rank with confidence. DFT often gives a metal weak moments that the real one lacks, so this one's may not be real."]}, "run_times": {"this_property": ["r²SCAN relaxation in a fixed cell, 5 runs (10 atoms, 486 k-points, spin-polarised): from 17 s (1 step) to 27 s (3 steps) on 16 vCPUs (AMD EPYC), summing to 1.8 min."]}}